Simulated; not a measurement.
{"formula": "Cr2RhIr", "space_group": "Cmmm", "property": "magnetic ordering temperature, exchange couplings and magnons", "method": {"name": "r²SCAN linear response, with a classical Monte Carlo", "program": "The DFT code and UppASD 6.0.2"}, "notes": ["The spins are turned slightly, with all the electrons free to relax, and the energy is mapped on E = −Σ J e·e over pairs of unit vectors, so a positive J favours parallel spins.", "The model leaves out anisotropy, which can hold a collinear order against a small gain.", "The Curie–Weiss temperature is much rougher than an ordering temperature, and can have the wrong sign where couplings compete.", "A coupling's neighbours are the number of such pairs that an atom of its first site has, on average.", "The values leave out spin–orbit coupling.", "The remaining notes are on the crystal's structure and ground state.", "r²SCAN can give a metal moments that are too large, or that the real one lacks, and can choose the wrong order.", "r²SCAN's large moments on Cr made several metals' volumes over 5% too large in our tests."], "caution": "Some of these results are doubtful; see the notes after them.", "structure": {"cell": {"a": 5.439, "b": 7.368, "c": 2.718}, "sites": [["Cr", "4e", 0.25, 0.25, 0], ["Rh", "2c", 0.5, 0, 0.5], ["Ir", "2d", 0, 0, 0.5]], "relaxed_in": "r²SCAN", "starting_structure": "a calculated one from the Alexandria database"}, "values": {"neel_temperature_K": 889, "mean_field_temperature_K": 1320, "curie_weiss_temperature_K": -924, "model_keeps_the_order": false, "magnon_bandwidth_meV": null, "mean_spins_with_what_they_induce_μB": {"Cr": 2.58}, "chief_couplings": [{"pair": "Cr–Cr", "distance_Å": 2.72, "neighbours": 4, "spins": "opposed", "J_meV": -63.7}, {"pair": "Cr–Cr", "distance_Å": 3.68, "neighbours": 2, "spins": "parallel", "J_meV": -24.7}, {"pair": "Cr–Cr", "distance_Å": 3.84, "neighbours": 4, "spins": "parallel", "J_meV": -1.6}, {"pair": "Cr–Cr", "distance_Å": 4.58, "neighbours": 8, "spins": "opposed", "J_meV": -11.2}, {"pair": "Cr–Cr", "distance_Å": 5.32, "neighbours": 4, "spins": "parallel", "J_meV": 12.2}, {"pair": "Cr–Cr", "distance_Å": 5.32, "neighbours": 4, "spins": "parallel", "J_meV": 8.3}, {"pair": "Cr–Cr", "distance_Å": 5.44, "neighbours": 4, "spins": "parallel", "J_meV": 7.9}, {"pair": "Cr–Cr", "distance_Å": 7.11, "neighbours": 4, "spins": "opposed", "J_meV": 5.3}, {"pair": "Cr–Cr", "distance_Å": 7.11, "neighbours": 8, "spins": "opposed", "J_meV": 3.2}, {"pair": "Cr–Cr", "distance_Å": 7.11, "neighbours": 4, "spins": "opposed", "J_meV": 1.6}]}, "ground_state": {"method": "r²SCAN", "program": "dft", "energy_above_hull_meV_per_atom": null, "magnetic_order": "antiferromagnetic"}, "notes_on_the_results": {"notes": ["In this calculation it is a metal.", "All of one atom's couplings add up to: Cr +341 meV. In such a sum each counts as positive where it favours this order. The model fades them out between 12 and 24 Å, and each sum is of the faded ones, though the chief couplings are given whole. In the model, parallel spins lie 290 meV per spin above this order, with the structure held.", "Cooled in UppASD, the model ends in a spiral or canted state, 0.90 meV per spin below this order. That gain is 0.5% of the cooled state's energy. In that state the Cr–Cr pairs at 2.72 Å that are opposed in this order have a mean cosine of −0.97, and the Cr–Cr pairs at 7.11 Å that are opposed in this order have a mean cosine of −0.86.", "In a classical Monte Carlo (UppASD) the cooled state orders at 889 K, against 1320 K in mean field. That state isn't the collinear order that was calculated, but is nearly level with it and has no net moment either, so its temperatures are taken for the crystal's. Couplings that oppose this order cancel 41% of those that favour it. The Monte Carlo's figure is sensitive to errors in that share.", "The response is on a k-mesh of 1,000 points, with a smearing of 0.1 eV.", "A metal's distant couplings converge slowly. In our test on 142 metals of up to 16 atoms, by the force theorem, a k-mesh 1.5 times as fine, with the couplings faded out by 36 Å, changed the mean-field temperature by a median 1%. It changed those stiffnesses and magnon speeds that we would give as values by a median 3%, and one in ten by over 14%, and it reversed the order's stability against small turns in 9 of the metals.", "The remaining notes are on the crystal's structure and ground state.", "The energy above the hull isn't given, since it didn't pass our checks."]}, "run_times": {"this_property": ["r²SCAN single point (8 atoms, 5×5×5 k-mesh, spin-polarised, light settings): 12 s on 4 vCPUs (Intel Xeon).", "r²SCAN single point with exchange couplings (8 atoms, 10×10×10 k-mesh, spin-polarised): 18 min on 16 vCPUs (Intel Xeon).", "UppASD, classical Heisenberg Monte Carlo temperature scan with the model's ground state (4 spins and 4,232 couplings per cell, supercells of some thousands of spins): 1.8 h on 4 vCPUs (AMD EPYC).", "Together these used 12 vCPU-hours."]}}